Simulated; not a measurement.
{"material": "amorphous SiO₂/largely crystalline HfO₂ with an oxide layer of 50% Lu and 50% Sr", "family": "dipole layers between amorphous silica and largely crystalline hafnia", "design": {"dopant": "Sr", "codopant": "Lu", "share": 50}, "added_cations_1e14_per_cm2": {"Lu": 3.63, "Sr": 3.63}, "method": "Learned potentials made this structure. NEP89 quenched the two films, and PET-MAD relaxed them, and then, with every mass set to 25 u, melted the middle of the stack at 5000 K, held it at 3200 K for 4.5 ps, cooled it to 1400 K in 9 ps and then to 100 K, and relaxed it. r²SCAN at 500 eV (PAW, Γ point, dipole correction) then relaxed it for up to 12 steps, towards 0.12 eV/Å. Atoms tagged 0 stayed where the potentials put them, and those tagged 2 moved as one body. The undoped stacks' and crystalline oxides' values were calculated beforehand in the DFT code, with the same PAW files. A threshold shift is the vacuum step of a blank, which is the same stack with a layer of HfO₂, less this stack's.", "check_against_measurements": "This method missed its check: for six elements, differences between mean shifts were 0.32 V off, where 0.25 was allowed and predicting no change gives 0.44. That supports a large change's direction, and not its size. The other quantities are unchecked. No measured shift was compared for Lu. Measured with Sr alone, in other stacks: the most negative of five caps of unknown dose (Kirsch et al., Applied Physics Letters, 2008), whose shifts were 0.25 to 0.6 V in size (Sivasubramani et al., VLSI Symposium 2007).", "limits": "There is no silicon channel, gate metal or fixed charge, and the layer was put at the interface by hand. The potentials have no explicit long-range electrostatics. PET-MAD's energies favour large dipoles more than r²SCAN's do, so it probably exaggerates differences between layers. The slab's free faces can set its gap. The melt's height is fixed by an assumed volume for each oxide, which the added thickness mostly repeats.", "note": "This is one small glass. Its step scatters from glass to glass by 0.6 to 1.2 V, depending on the layer, so only the mean of many is a prediction. A state's shares are as the DFT code divides it among the atoms, and another division would give other shares.", "zero_of_the_shifts": "The blank only adds HfO₂ to HfO₂, which should shift nothing, yet its vacuum step lies 0.26 ± 0.05 V from that of the stack with no layer, for an unknown cause. So the zero of these shifts is unsure by about that much, and those from the blank were mostly more negative than the measured ones.", "threshold_shift_of_all_cells_V": {"mean": -0.801, "standard_error": 0.08, "cells": 128, "mean_from_the_stack_with_no_layer": -0.537}, "r2SCAN": {"vacuum_step_hafnia_less_silica_eV": 0.664, "slab_gap_eV": 3.663, "highest_filled_state_shares": {"Si": 0.0, "O": 0.95, "Hf": 0.05, "Sr": 0.0, "Lu": 0.0}, "lowest_empty_state_shares": {"Si": 0.22, "O": 0.73, "Hf": 0.0, "Sr": 0.04, "Lu": 0.01}, "threshold_shift_V": -3.066, "largest_force_left_eV_per_angstrom": 0.075, "dopants": {"Lu": {"effective_coordination_number": 5.27, "oxygen_bond_angstrom": 2.218, "share_of_its_oxygens_on_Si": 0.61, "share_of_its_oxygens_on_Hf": 0.44}, "Sr": {"effective_coordination_number": 4.77, "oxygen_bond_angstrom": 2.504, "share_of_its_oxygens_on_Si": 0.83, "share_of_its_oxygens_on_Hf": 0.28}}, "Si_O_Si_bridges": 39, "oxygens_on_one_Si": 18, "O_O_bonds": 0}, "structure_from_the_learned_potentials": {"cell_angstrom": [10.5, 10.5, 29.0], "elements": "Si O O O O O Si Si Si O O Si O O O O Si O Si O O Si Si O O O Si O O Si O O Si Si O Si O Si O O Si Si Si O O O O O Si O O O O O O O O O Si O O O Si O Si O Si O O O Si O Hf Hf Hf O O O O O O O O O O O O Hf Hf Hf O O Hf Hf Hf O Hf Hf O Hf Hf O O O O O Hf O O O Hf Hf O Hf O O O Hf O Hf O O O O O O O O Hf O O O O O O Hf Hf Hf O Hf O O O O Sr Lu O Sr Lu O O O Lu O O O O O Lu O Sr Sr", "tags": "111000101110100101011000000101000111100011001001010100101011011010010101222211222112211111121122212121211122111121112212211112222212212122211122111111111111111111", "positions_angstrom": [[9.767, 5.018, 14.942], [9.345, 5.311, 9.824], [6.364, 1.281, 10.385], [1.648, 9.165, 5.679], [3.771, 7.743, 5.301], [7.476, 1.032, 5.942], [3.45, 1.756, 12.317], [8.667, 5.42, 8.355], [4.795, 4.904, 16.096], [2.141, 0.986, 11.749], [6.585, 3.711, 11.065], [5.131, 8.196, 6.088], [10.264, 0.94, 12.976], [7.151, 5.95, 8.235], [3.136, 3.356, 7.244], [4.79, 9.753, 10.095], [9.757, 3.975, 6.333], [4.417, 4.743, 17.775], [4.71, 3.02, 7.217], [4.115, 2.666, 11.136], [1.488, 4.296, 9.446], [0.182, 9.459, 6.295], [2.316, 7.725, 5.998], [6.136, 0.165, 7.964], [9.752, 8.157, 5.958], [8.655, 4.036, 7.522], [6.038, 0.501, 6.405], [0.798, 9.164, 12.085], [9.465, 2.635, 5.528], [0.263, 4.674, 10.553], [4.958, 1.707, 6.278], [1.26, 6.576, 5.578], [10.224, 6.617, 6.143], [4.532, 8.354, 10.877], [7.953, 7.287, 17.945], [5.571, 2.711, 10.347], [8.592, 7.795, 11.64], [5.891, 5.716, 7.246], [1.317, 1.88, 8.546], [0.708, 3.971, 7.05], [6.181, 10.427, 9.551], [5.055, 9.692, 13.192], [0.189, 0.71, 8.705], [9.818, 6.382, 7.714], [8.778, 9.869, 14.566], [0.458, 9.828, 7.871], [9.933, 0.17, 5.579], [7.394, 9.441, 10.006], [9.016, 1.282, 6.296], [10.164, 3.425, 11.345], [6.062, 6.858, 6.072], [0.035, 0.313, 10.263], [9.345, 1.273, 7.916], [4.539, 5.926, 8.138], [3.437, 7.55, 9.976], [2.402, 7.455, 7.608], [6.554, 9.334, 12.597], [9.585, 5.311, 5.405], [0.694, 0.236, 11.83], [0.879, 5.881, 11.421], [4.741, 8.423, 7.659], [4.636, 0.729, 12.813], [7.209, 8.469, 11.334], [5.104, 2.772, 8.761], [9.27, 0.881, 14.325], [5.697, 9.625, 5.582], [1.774, 3.389, 8.115], [0.698, 4.443, 14.452], [5.662, 4.224, 6.647], [4.037, 8.65, 12.389], [3.788, 7.325, 8.414], [5.919, 7.502, 10.927], [4.418, 4.474, 23.259], [7.918, 9.726, 23.277], [6.168, 1.81, 22.162], [7.918, 0.694, 21.885], [4.49, 2.064, 18.13], [7.992, 10.036, 17.97], [6.17, 8.432, 23.646], [4.419, 3.221, 21.674], [7.922, 8.476, 21.692], [9.672, 9.859, 19.872], [9.931, 1.469, 15.714], [6.166, 5.621, 23.692], [6.165, 0.375, 23.698], [2.662, 9.771, 19.752], [6.224, 2.083, 20.015], [2.638, 6.063, 18.342], [4.413, 8.726, 19.551], [6.2, 6.088, 18.305], [6.238, 7.312, 19.997], [4.418, 0.694, 21.877], [9.648, 5.882, 17.783], [0.929, 3.476, 19.536], [4.418, 9.728, 23.274], [0.918, 0.695, 21.878], [0.918, 4.475, 23.264], [7.918, 3.5, 19.555], [4.42, 8.474, 21.69], [6.162, 0.788, 18.354], [7.916, 4.474, 23.262], [6.106, 4.609, 19.775], [2.668, 0.378, 23.695], [6.375, 1.038, 16.302], [4.441, 10.09, 17.948], [9.791, 6.487, 15.683], [2.67, 7.064, 22.171], [9.664, 3.182, 23.637], [9.662, 2.079, 20.023], [0.877, 7.156, 18.057], [4.435, 3.433, 19.56], [0.872, 8.625, 19.538], [9.671, 8.434, 23.648], [7.986, 8.626, 19.566], [7.99, 2.11, 18.062], [2.66, 1.46, 16.294], [7.919, 5.949, 21.879], [9.667, 1.812, 22.166], [6.195, 9.793, 19.765], [9.67, 7.065, 22.172], [2.67, 5.623, 23.692], [1.171, 4.646, 17.698], [0.877, 10.075, 18.006], [9.476, 4.1, 16.283], [2.593, 7.268, 20.018], [2.669, 3.182, 23.63], [0.913, 3.222, 21.68], [9.669, 0.377, 23.699], [2.668, 1.811, 22.16], [7.918, 3.222, 21.677], [8.638, 4.934, 13.789], [9.668, 5.622, 23.692], [0.92, 5.947, 21.878], [9.642, 7.332, 20.002], [0.918, 8.473, 21.69], [9.692, 0.722, 18.393], [0.918, 9.729, 23.273], [6.169, 7.065, 22.17], [6.167, 3.18, 23.631], [2.679, 0.762, 18.268], [9.711, 4.606, 19.451], [7.709, 4.731, 17.879], [4.419, 5.947, 21.873], [2.668, 8.435, 23.644], [6.972, 8.967, 15.947], [1.06, 2.942, 16.071], [5.917, 6.08, 16.223], [2.623, 4.945, 13.176], [8.309, 3.459, 12.324], [4.356, 7.264, 18.155], [3.401, 5.244, 15.413], [3.18, 2.614, 13.642], [7.588, 2.888, 16.056], [2.642, 2.055, 19.959], [4.969, 9.71, 14.765], [5.509, 3.507, 15.583], [2.706, 4.612, 19.754], [8.119, 2.038, 13.968], [4.499, 1.474, 15.296], [0.817, 2.093, 18.082], [9.878, 7.976, 13.647], [0.1, 7.858, 10.168]]}, "structure_after_r2SCAN": {"cell_angstrom": [10.5, 10.5, 29.0], "elements": "Si O O O O O Si Si Si O O Si O O O O Si O Si O O Si Si O O O Si O O Si O O Si Si O Si O Si O O Si Si Si O O O O O Si O O O O O O O O O Si O O O Si O Si O Si O O O Si O Hf Hf Hf O O O O O O O O O O O O Hf Hf Hf O O Hf Hf Hf O Hf Hf O Hf Hf O O O O O Hf O O O Hf Hf O Hf O O O Hf O Hf O O O O O O O O Hf O O O O O O Hf Hf Hf O Hf O O O O Sr Lu O Sr Lu O O O Lu O O O O O Lu O Sr Sr", "tags": "111000101110100101011000000101000111100011001001010100101011011010010101222211222112211111121122212121211122111121112212211112222212212122211122111111111111111111", "positions_angstrom": [[9.965, 4.767, 14.663], [9.358, 5.278, 9.802], [6.416, 1.274, 10.366], [1.648, 9.165, 5.679], [3.771, 7.743, 5.301], [7.476, 1.032, 5.942], [3.504, 1.688, 12.241], [8.667, 5.42, 8.355], [5.124, 4.854, 15.564], [2.356, 0.847, 11.467], [6.698, 3.739, 10.89], [5.131, 8.196, 6.088], [10.682, 0.782, 12.933], [7.151, 5.95, 8.235], [3.136, 3.356, 7.244], [4.835, 9.734, 10.062], [9.757, 3.975, 6.333], [4.768, 4.618, 17.22], [4.71, 3.02, 7.217], [4.235, 2.706, 11.178], [1.555, 4.349, 9.406], [0.182, 9.459, 6.295], [2.316, 7.725, 5.998], [6.136, 0.165, 7.964], [9.752, 8.157, 5.958], [8.655, 4.036, 7.522], [6.038, 0.501, 6.405], [1.037, 9.011, 11.819], [9.465, 2.635, 5.528], [0.301, 4.676, 10.498], [4.958, 1.707, 6.278], [1.26, 6.576, 5.578], [10.224, 6.617, 6.143], [4.588, 8.327, 10.836], [8.195, 7.221, 17.45], [5.637, 2.714, 10.31], [8.669, 7.732, 11.537], [5.891, 5.716, 7.246], [1.317, 1.88, 8.546], [0.708, 3.971, 7.05], [6.226, 10.41, 9.546], [5.109, 9.628, 13.125], [0.189, 0.71, 8.705], [9.818, 6.382, 7.714], [9.046, 9.53, 14.147], [0.458, 9.828, 7.871], [9.933, 0.17, 5.579], [7.452, 9.424, 9.952], [9.016, 1.282, 6.296], [10.291, 3.329, 11.169], [6.062, 6.858, 6.072], [0.057, 0.281, 10.24], [9.345, 1.273, 7.916], [4.539, 5.926, 8.138], [3.465, 7.527, 9.971], [2.402, 7.455, 7.608], [6.607, 9.283, 12.517], [9.585, 5.311, 5.405], [0.93, 0.089, 11.685], [0.862, 5.912, 11.349], [4.741, 8.423, 7.659], [4.71, 0.69, 12.763], [7.285, 8.422, 11.274], [5.104, 2.772, 8.761], [9.516, 0.557, 14.102], [5.697, 9.625, 5.582], [1.774, 3.389, 8.115], [0.916, 4.44, 14.038], [5.662, 4.224, 6.647], [4.083, 8.606, 12.333], [3.788, 7.325, 8.414], [5.978, 7.48, 10.832], [4.728, 4.283, 22.709], [8.228, 9.535, 22.727], [6.478, 1.618, 21.612], [8.228, 0.503, 21.334], [4.802, 1.96, 17.455], [8.248, 9.916, 17.456], [6.48, 8.241, 23.096], [4.729, 3.03, 21.124], [8.232, 8.285, 21.141], [9.976, 9.67, 19.292], [10.138, 1.03, 15.536], [6.476, 5.43, 23.141], [6.475, 0.184, 23.148], [2.956, 9.599, 19.272], [6.475, 1.913, 19.48], [2.968, 5.904, 17.765], [4.715, 8.549, 19.031], [6.523, 5.936, 17.806], [6.524, 7.145, 19.477], [4.728, 0.502, 21.327], [9.948, 5.912, 17.56], [1.271, 3.335, 18.995], [4.728, 9.537, 22.724], [1.228, 0.504, 21.327], [1.228, 4.284, 22.714], [8.262, 3.355, 19.044], [4.73, 8.282, 21.14], [6.485, 0.626, 17.862], [8.227, 4.283, 22.712], [6.42, 4.432, 19.224], [2.978, 0.187, 23.145], [6.712, 0.895, 15.818], [4.739, 9.975, 17.504], [9.919, 6.207, 15.431], [2.98, 6.873, 21.621], [9.975, 2.991, 23.087], [9.961, 1.907, 19.466], [1.251, 7.07, 17.498], [4.754, 3.257, 18.998], [1.21, 8.491, 19.001], [9.981, 8.243, 23.097], [8.258, 8.535, 19.045], [8.243, 1.99, 17.576], [2.823, 1.117, 15.836], [8.229, 5.758, 21.329], [9.977, 1.621, 21.616], [6.499, 9.634, 19.28], [9.98, 6.874, 21.622], [2.98, 5.432, 23.142], [1.48, 4.508, 17.194], [1.196, 9.919, 17.498], [9.809, 3.602, 15.772], [2.927, 7.094, 19.463], [2.979, 2.991, 23.079], [1.224, 3.031, 21.13], [9.979, 0.186, 23.148], [2.978, 1.62, 21.61], [8.228, 3.031, 21.127], [8.736, 4.643, 13.598], [9.978, 5.431, 23.142], [1.23, 5.756, 21.328], [9.946, 7.11, 19.369], [1.229, 8.282, 21.14], [9.99, 0.59, 17.794], [1.228, 9.538, 22.723], [6.479, 6.874, 21.62], [6.477, 2.989, 23.081], [2.935, 0.571, 17.794], [10.053, 4.454, 19.032], [8.125, 4.665, 17.412], [4.73, 5.756, 21.323], [2.978, 8.244, 23.094], [7.189, 8.671, 15.496], [1.334, 2.685, 15.505], [6.294, 5.976, 15.693], [2.839, 4.884, 12.826], [8.421, 3.242, 12.11], [4.693, 7.134, 17.595], [3.732, 5.308, 14.943], [3.039, 2.518, 13.52], [7.822, 2.759, 15.585], [2.992, 1.899, 19.418], [5.05, 9.578, 14.68], [5.753, 3.432, 15.014], [3.059, 4.456, 19.194], [8.415, 1.724, 13.649], [4.752, 1.381, 15.14], [1.142, 1.948, 17.57], [10.287, 7.63, 13.406], [0.085, 7.848, 9.994]]}, "run_times": ["melt and quench of 2 cells with the learned potential PET-MAD, 64 runs (162 atoms): 1,963 to 6,374 s each on 4 vCPUs (AMD EPYC, Intel Xeon).", "r²SCAN relaxation, 128 runs (162 atoms): 132 to 959 s each on 16 vCPUs (AMD EPYC, Intel Xeon).", "HSE06 single point, 4 runs (162 atoms): 443 to 1,154 s each on 16 vCPUs (AMD EPYC, Intel Xeon)."]}